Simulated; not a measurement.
{"fragment": "CH3NC(CH3)(O)NCH3", "formula": "C4H9N2O", "face": "Ru(10-11)", "about": "Part of a network of reactions for the thermal atomic layer deposition of Ru on itself. The slab was cut from the crystal at rev-vdW-DF2's lattice (a = 2.711, c = 4.276 Å), and is 6.5 Å thick, with its lowest 50% of atoms held. In rev-vdW-DF2 its surface energy is 10% above that of the lowest face that was tried, (0001). In rev-vdW-DF2's tests of this slab with Cl, CO and an adatom, a finer k-mesh than the energies' moved an energy of adsorption by up to 0.02 eV (1.0%), a wider cell (where the site was the same) by 0.008 eV (0.4%), and more held layers by 0.09 eV (4.8%), where the percentages are of those energies' mean size.", "method": "Plane-wave PAW DFT. rev-vdW-DF2 made the structures and vibrations, from starts that learned potentials proposed, and r²SCAN+rVV10, optB88-vdW and RPBE are single points on those structures. optB88-vdW is close kin to rev-vdW-DF2, so their agreement shows little, and RPBE has no dispersion, so it binds large fragments too weakly. A star marks what is adsorbed. Each fragment is alone in its cell on a clean face, where a film that grows is crowded and rough. Energies are electronic, with no zero-point energy unless they say so. The slab is Ru56, with its lowest 28 atoms held, in a cell of 0.93 nm² by 25 Å, with a dipole correction. Its k-mesh is 2×2 shifted for structures and 3×3 for energies, which are extrapolated from a Gaussian smearing of 0.2 eV. Each energy had a search for lower electronic states. rev-vdW-DF2's also tested for a magnet, and the other methods have spin only where it found one. Free molecules and solids were relaxed in rev-vdW-DF2 too, in cells and meshes of their own, and each method has one cutoff for them and the slab. Atoms count as bonded within 1.22 times the sum of their covalent radii plus 0.1 Å, and hollows of different stacking aren't told apart. Wavenumbers are with the slab held still, so by the reduced mass the stretch of a bond to one of its atoms is too low, by up to about half where that atom is much the lighter.", "search": "The learned potential PET-MAD relaxed 112 starts, which were made by docking it at random sites. It then tried 96 changes to the lowest. Another learned potential relaxed 144 more starts. DFT relaxed 5 of the proposed structures.", "known_errors": ["Against 9 binding energies of H, O and small molecules on Ru, Rh and Ir, derived from measurements, the mean absolute error was 0.33 eV (29% of the mean size) in rev-vdW-DF2, 0.49 (43%) in r²SCAN+rVV10, 0.33 (29%) in optB88-vdW and 0.29 (25%) in RPBE. In rev-vdW-DF2, all of them were too strong. RPBE's error is mostly that of NH₃ and two alkanes, which it binds too weakly or not at all. In rev-vdW-DF2, 7 differences between them of over 0.2 eV (0.61 on average) were 25% off, and 100% had the right sign. So rev-vdW-DF2 missed our pass mark (0.2 eV and 25%, with differences under 50% off and 85% right in sign). Trends between faces are barely tested. No measured case had a halogen, a precursor or a large ligand, or was on Mo or a compound.", "A random 75 early fragments were searched again, about three times as hard and from another seed. In rev-vdW-DF2 that found a state over 0.1 eV lower (3% of a mean formation energy) in 6 of them, by at most 0.8 eV. The larger ones among them had had about 50 to 65 starts on PET-MAD, where later ones have 112."], "first_starts_that_became_something_else_on_PET-MAD": {"Me-amd* + O*": 13, "CH3NC(CH3)O* + CH3N*": 9, "cyclo[C(CH3)(O)N(CH3)N(CH3)]*": 7, "CH3NC(CH3)(O)NCH2* + H*": 6, "others": 12}, "formation_energy_eV": {"reaction": "4 CH4(g) + 2 NH3(g) + H2O(g) → CH3NC(CH3)(O)NCH3* + 7.5 H2(g)", "rev-vdW-DF2": 2.5, "r²SCAN+rVV10": 2.79, "optB88-vdW": 2.41, "RPBE": 5.44, "range": "3.03 eV, 92% of their mean size (0.38 eV without RPBE)", "signs": "agree"}, "in_rev-vdW-DF2": {"bonded": "N to 2 Ru (×2); O to 2 Ru", "bonds_to_the_slab_Å": {"N5–Ru(s)": [2.1, 2.11], "O11–Ru(s)": [2.06, 2.13], "N12–Ru(s)": [2.08, 2.14]}, "own_bonds_Å": {"C1–N5": 1.47, "N5–C6": 1.49, "C6–C7": 1.52, "C6–O11": 1.42, "C6–N12": 1.5, "N12–C13": 1.47}, "bader_charge_e": -1.06, "bader_charges_e": {"C1": 0.32, "N5": -0.95, "C6": 1.0, "C7": 0.02, "O11": -0.98, "N12": -0.94, "C13": 0.31}, "work_function_eV": {"clean": 5.2, "with_it": 3.88}, "d_band_centre_of_the_bonded_atoms_when_clean_eV": -1.38, "largest_move_of_a_slab_atom_Å": 0.21, "wavenumbers_cm-1": "125 130 131 162 218 254 258 263 273 302 325 369 375 454 484 546 565 640 726 781 844 1013 1043 1072 1077 1086 1090 1110 1126 1200 1351 1375 1389 1403 1407 1407 1421 1437 1441 2878 2893 2938 2958 2962 2967 2972 3037 3051", "poses_and_their_eV_above_it_on_the_structures_mesh": [["N to 2 Ru (×2); O to 2 Ru", 0.0], ["N to 2 Ru (×2); O to 2 Ru", 0.2], ["N to 2 Ru (×2); O to 1 Ru", 0.23], ["N to 1 Ru; O to 2 Ru; N to 2 Ru", 0.53]], "structure_Å": "C1 0.00 0.00 2.76; H2 -0.99 0.01 2.27; H3 0.07 0.90 3.40; H4 0.07 -0.91 3.38; N5 1.04 0.01 1.73; C6 2.47 -0.02 2.16; C7 2.78 -0.23 3.63; H8 3.87 -0.24 3.76; H9 2.34 0.54 4.28; H10 2.39 -1.21 3.92; O11 2.96 -1.17 1.47; N12 2.98 1.26 1.56; C13 3.16 2.33 2.55; H14 4.03 2.12 3.20; H15 3.36 3.27 2.01; H16 2.26 2.48 3.17; Ru(s) 1.32 1.42 0.20; Ru(s) 1.29 -1.38 0.16; Ru(s) 4.06 -1.32 -0.25; Ru(s) 4.02 1.37 -0.24"}, "run_times": ["a search for a fragment's poses with the learned potential PET-MAD (72 atoms): 847 s on 16 vCPUs (Intel Xeon).", "relaxations with a learned potential, and not DFT (72 atoms): 26 s on one shared H100.", "rev-vdW-DF2 relaxation of a slab, 6 runs (56 to 72 atoms): 27 to 178 s each on 16 vCPUs (AMD EPYC, Intel Xeon).", "rev-vdW-DF2 single point on a slab, with a search for lower electronic states, 3 runs (56 to 72 atoms): 19 to 386 s each on 16 vCPUs (AMD EPYC).", "r²SCAN+rVV10 single point on a slab, with a search for lower electronic states, 2 runs (56 to 72 atoms): 107 to 318 s each on 16 vCPUs (AMD EPYC, Intel Xeon).", "optB88-vdW single point on a slab, with a search for lower electronic states, 2 runs (56 to 72 atoms): 60 to 68 s each on 16 vCPUs (AMD EPYC, Intel Xeon).", "RPBE single point on a slab, with a search for lower electronic states, 2 runs (56 to 72 atoms): 29 to 38 s each on 16 vCPUs (AMD EPYC).", "rev-vdW-DF2 force constants of an adsorbate by finite differences in the DFT code, 3 runs (72 atoms): 436 to 1,370 s each on 16 vCPUs (Intel Xeon)."]}